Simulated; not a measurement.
{"formula": "SrO", "space_group": "Fm-3m", "property": "an insulator's band gap by Slater's half-occupation idea, a semilocal stand-in for GW", "method": {"name": "the DFT-1/2 method, starting from the crystal as relaxed in r²SCAN", "program": "VASP 6.6.1; Quantum ESPRESSO 7.5 for the free atoms' tabulated potentials", "run_in": "PBEsol-1/2", "in_general": "Ferreira, Marques and Teles's method (2008) adds to PBEsol the change in an atom's potential on losing half an electron, cut off to give the widest gap. It is self-consistent, without spin–orbit coupling. Against Tran and Blaha's measured gaps (2017), ours average 0.3 eV too wide for 32 semiconductors (at worst 1.0), and too narrow for five wide-gap oxides (0.5), seven wide-gap halides (1.0), and copper(I) oxide and halides (0.9). Quantum ESPRESSO's atomic code gives that change in the potential, and VASP the levels. Our own scripts trim the change, add it to the PAW data, choose the shells and radii, and find the band edges.", "caveats": ["Its base functional and its rule for d shells were kept here partly because the alternatives overshot measured gaps further, and this crystal may have been among those compared."]}, "values": {"band_gap_in_PBEsol-1/2_in_eV": 5.97, "excess_of_the_least_direct_gap_over_the_band_gap_in_PBEsol-1/2_in_eV": 0}, "structure": {"cell": {"a": 5.16}, "sites": [["Sr", "4a", 0, 0, 0], ["O", "4b", 0.5, 0.5, 0.5]], "relaxed_in": "r²SCAN", "starting_structure": "a measured one from the Crystallography Open Database"}, "notes_on_the_results": {"notes": ["Band gap in PBEsol-1/2, by VASP, on the structure that r²SCAN gave: 5.97 eV, direct, at X.", "In plain PBEsol, the valence top's projection on the atoms' orbitals is 93% O p. Half an electron was taken from O 2p.", "The radius was scanned on a coarser k-mesh, where plain PBEsol gives a gap of 3.20 eV. With O 2p's potential cut off at 1.45, 1.70 and 1.98 Å, the gap is 5.72, 5.96 and 5.69 eV, so 1.69 Å was taken, at the peak of a curve through those.", "With the correction, the projection is 89% O p at the valence top, and 98% Sr d at the conduction bottom.", "Band gap in r²SCAN itself, by our DFT code in the ground state: 3.80 eV, indirect, from Γ to X."]}, "run_times": {"this_calculation": ["VASP, PBEsol-1/2 ground state and band-edge search, with the coarser runs that choose the correction (2 atoms, 7×7×7 k-mesh): 27 s on 16 vCPUs (AMD EPYC)."]}}